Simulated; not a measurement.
{"title": "A matched pair for the selective deposition of Mo: MoCl₅, with Hthd as the inhibitor, on W(110) and on Si₃N₄", "precursor": "MoCl₅ [molybdenum pentachloride]", "inhibitor": "Hthd [2,2,6,6-tetramethyl-3,5-heptanedione (enol)]", "co-reactant": "H₂ [hydrogen]", "series": ["Selective deposition: each precursor, after Hthd [2,2,6,6-tetramethyl-3,5-heptanedione (enol)], on two surfaces. The first is bare W(110), and the second is amorphous Si₃N₄ with 4.3 NH₂ and 4.3 NH per nm²", "Selective deposition: MoCl₅ [molybdenum pentachloride], after each inhibitor, on two surfaces. The first is bare W(110), and the second is amorphous Si₃N₄ with 4.3 NH₂ and 4.3 NH per nm²"], "method": "Plane-wave PAW DFT, on periodic slabs. Learned potentials quenched any glass and proposed the poses and paths, and r²SCAN+rVV10 refined the lowest, so it gives the structures, bond lengths and charges. The other functionals' energies are single points on those structures, with hybrids only where the slab has a gap. A lower pose or path may exist, and only a few sorts of first reaction were searched. On a layer those were up to three sorts at what is left of the surface, and one attack on the inhibitor.", "known_errors": "Such calculations failed our test of whether they predict a measured selectivity. A kinetic rule, which we fixed beforehand, turned their energies into a call of growth on one surface, on the other, or with no selectivity. It was right for 22 of 50 published cases (44%), where always saying “no selectivity” is right for 25. Of the 25 selective cases it got 6 and had 3 backwards, and it called 9 of the other 25 selective. Where all the functionals agreed it was right for 19 of 38. On 24 further cases it got 11, as does that same guess. This tests the slabs, the energies and that rule together, and says nothing of any one energy's accuracy. The simpler comparisons of rates that are given here weren't tested themselves, and neither they nor the methods' agreement should be read as a forecast of whether or where a film grows. Each surface is one small, ideal patch, which is taken to stay as it is. A rate is that of the most reactive site that was found, however scarce, so a face with few such sites can seem as reactive as one with many. Steps, grain boundaries, dirt, later reactions, the precursor's decomposition in the gas and the growth of nuclei are left out, so a ratio of first steps' rates isn't a film's selectivity. This method's transition states missed our check against measurements: r²SCAN+rVV10 put 18 of 19, mostly of small molecules on silicon and metals, lower against the gas than experiments do, and was off by 0.38 eV on average (76% of their mean size, or 3.7 decades in a rate at 250 °C), and rev-vdW-DF2 by 0.30 eV (59%). A second check judged r²SCAN+rVV10's mean errors by pass marks that we fixed beforehand. Its measurements are mostly of small molecules, and its desorptions mostly of weakly bound ones, near 200 K. The 55 free-energy barriers to desorption from metals were 22% off, mostly too high, which passes, but is no better than guessing one value for all (rev-vdW-DF2 was 30% off, mostly too low, and misses). Without Au and Ag r²SCAN+rVV10's error is 32%, which would miss. The 31 on bare oxides and graphite were 18% off, which passes (rev-vdW-DF2 was 29% off, and misses). The 20 prefactors of desorption were 1.5 decades off, mostly too high, which only just passes, but is no better than guessing one value for all. The 16 free-energy barriers to a first reaction on metals were 26% off, mostly too low, which misses (rev-vdW-DF2 was 26% off, mostly too low, and misses). The 14 free-energy barriers to a layer's decomposition on metals were 51% off, mostly too high, which misses, and is no better than guessing one value for all (rev-vdW-DF2 was 50% off, and misses). The worst was four times too high, in a perfect layer that left its fragments no free site, and 3 more layers gave no value. The 10 chances that a precursor reacts at a collision were 4.2 decades off, too high in 8, which misses, and is no better than guessing one value for all (rev-vdW-DF2 was 4.0 decades off, too high in 8, and misses). About half of those references are our estimates from the dose that saturates a face, whereas the calculation is for its best site. The 12 chances that H₂ or CH₄ reacts at a collision with a metal were 1.6 decades off, too high in 12, which passes (rev-vdW-DF2 was 1.0 decades off, too high in 10, and passes). The 43 full layers' densities were 27% off, which misses. On metals the outcome was right for 42 of 43 molecules that react on heating, and 18 of 27 that leave whole, which misses. Another 5 of its slowest cases hadn't ended. No rate was checked for a precursor of Mo, Ru or Hf, on a native oxide, or for any precursor on a layer. The Si₃N₄ slab isn't in its lowest form. The values here count from the slab as it was prepared, unless they say otherwise.", "definitions": "Energies are electronic ones, in eV, with no zero-point term. A binding energy, a top and a reaction energy count from the surface and the molecule apart, and are negative where they lie lower. A reaction's top is its highest saddle, or what stands in for one, and its products may lie higher still. Its barrier is that top above the whole molecule's bound state, as it's given. No barrier was searched between that state and the gas or a path's start, so the desorption barrier is taken as the binding's size. A reaction's values are those of the site where its path was followed, and its product may lie lower at another. A table of the fastest reaction's rates takes each method's own fastest at each temperature. But on a layer each reaction's way in from the gas was followed too, and gives the top where it's the harder step. A layer's loss counts from the intact layer, with any co-reactant apart. It's that of one of the better-held molecules, so a weaker one may go sooner, and the last ones later. A method that has no value for it is given r²SCAN+rVV10's in the fates. Those and the uptakes are a freshly dosed layer's, before any co-reactant. A star marks what is bound to the surface, and ·H a molecule or ligand that has taken up a hydrogen.", "rates": {"about": "Rates are by transition-state theory, from each named method's energies on r²SCAN+rVV10's structures, with a value for each temperature. The spread is the range of the methods' logarithms. rev-vdW-DF2 and optB88-vdW are close kin, so their agreement shows little. Gases are ideal, with their translation, rigid rotation, symmetry number and spin. Calculated vibrations are r²SCAN+rVV10's harmonic ones, of the whole molecule and of the surface's light atoms that it engages. A small imaginary one counts as real, and any under 50 cm⁻¹ is raised to that. Vibrations from the clean face are r²SCAN+rVV10's harmonic ones for the same sort of state without the inhibitor, so they leave out any entropy that crowding takes. Estimated vibrations come from a rule of ours, which turns a gas's rigid motions into soft vibrations and is fitted to calculated ones, so their prefactors are only typical ones. On 919 calculated states, most of them outside that fit, it misses the free energy's thermal part by 12% on average (about 13-fold in a rate at 280 °C), and by far more with bulky ligands, so it's shifted to match a like calculated state where there is one. Every site is taken to cover 0.2 nm², to match the calculated one, to ignore its neighbours and to trap each molecule that strikes it while it's empty. Desorption follows from that by detailed balance. “At once” marks a constant over kT/h, about 10¹³ s⁻¹, where this theory fails and no spread is given. A reaction's rate is how fast an unreacted site is converted for good, if that were its only reaction. A product can fall back until its by-product leaves, or until a further step uses it up, which is assumed to take a second. Only the time that a site spends unreacted is counted, so a rate can exceed that step's. A reaction with no barrier, whose product lies below the bound molecule, is taken straight from the gas, with no wait as that molecule, so its rate is an upper limit. A layer's group that leaves as a molecule counts as lost only once it's in the gas. An H atom that splits off an arriving molecule on a metal is assumed not to return. The rate includes the wait for a molecule, so it can't exceed the collisions, and methods that all reach that limit may still differ on the barrier. Tunnelling, other conformers and a weakly bound molecule's free gliding are left out, so the spread isn't the whole error. These are single steps on an ideal face, and not rates of growth.", "celsius": [250, 400, 550], "pressures_Pa": {"inhibitor": 100, "co-reactant": 100}}, "surfaces": {"W(110)": {"is": "bare W(110)", "work_function_eV": {"r²SCAN+rVV10": 4.99}}, "Si₃N₄": {"is": "amorphous Si₃N₄ with 4.3 NH₂ and 4.3 NH per nm²", "note": "This is one patch of 1.2 nm² of one glass, whose sites differ from each other and from other patches'. Its top has tetrahedra that share an edge, which may be unusually reactive.", "slab's_band_edges_from_the_vacuum_eV": {"r²SCAN+rVV10": {"highest_filled": -4.53, "lowest_empty": -0.76}, "HSE06-D3(BJ)": {"highest_filled": -5.15, "lowest_empty": -0.75}}}}, "precursor_on_the_clean_surfaces": {"W(110)": {"doubts": ["Some of these results are doubtful; see the notes after them."], "whole_molecule": {"held_by": "4 bonds between its Mo and the face's W and 6 bonds between its Cl and the face's W", "shortest_distances_Å": {"its Mo to the face's W": 2.74, "its Cl to the face's W": 2.42}, "its_most_stretched_bond": "Mo–Cl, by 18%", "bader_charge_of_the_bound_molecule_e": -1.73, "binding_energy_eV": {"r²SCAN+rVV10": -6.79, "rev-vdW-DF2": -6.19, "optB88-vdW": -6.05, "spread": "0.74 eV (11%)"}, "vibrations": "calculated", "desorption": {"log10_prefactor_per_second_at_400_C": 18.0, "log10_rate_constant_per_second": {"r²SCAN+rVV10": [-46.1, -31.8, -22.7], "rev-vdW-DF2": [-40.3, -27.3, -19.1], "optB88-vdW": [-39.0, -26.3, -18.2], "spread": [7.1, 5.5, 4.5]}}}, "fastest_reaction_by_r²SCAN+rVV10_at_400_C": {"equation": "MoCl₅ → MoCl₄* + Cl*", "doubts": ["Some of these results are doubtful; see the notes after them."], "sort": "scission of its Mo–Cl bond", "lengths_at_its_top_Å": {"Mo–Cl, parting": 2.69}, "bader_charge_of_the_gas's_atoms_at_its_end_e": -1.92, "vibrations": "calculated", "log10_prefactor_per_second_at_400_C": 12.5, "notes_on_the_results": {"doubts": ["By r²SCAN+rVV10 at 400 °C its product mostly falls back, so its rate rests on the assumed further step, and would be higher if that is quicker, as when its parts move apart on the metal or one of them desorbs."]}}, "notes_on_the_results": {"doubts": ["The search for poses also met a reacted state (MoCl₅ → MoCl₃* + Cl* + Cl*) at about -7.4 eV in r²SCAN+rVV10, below the bound molecule and every product on the surface that is given. No path to it is given, so the molecule may be held more firmly than these values and rates suggest."]}}, "Si₃N₄": {"cell": "1.16 nm², 105 atoms before the gas, 1×1 k-points and 510 eV", "doubts": ["Some of these results are doubtful; see the notes after them."], "whole_molecule": {"held_by": "1 bond between its Mo and the face's N and 2 hydrogen bonds between its Cl and the face's H", "shortest_distances_Å": {"its Mo to the face's N": 1.88, "its Cl to the face's H": 2.08}, "its_most_stretched_bond": "Mo–Cl, by 10%", "bader_charge_of_the_bound_molecule_e": -0.68, "binding_energy_eV": {"r²SCAN+rVV10": -2.49, "rev-vdW-DF2": -2.27, "optB88-vdW": -2.47, "HSE06-D3(BJ)": -2.83, "spread": "0.56 eV (22%)"}, "vibrations": "calculated", "desorption": {"log10_prefactor_per_second_at_400_C": 18.3, "log10_rate_constant_per_second": {"r²SCAN+rVV10": [-4.3, 0.8, 3.9], "rev-vdW-DF2": [-2.2, 2.4, 5.2], "optB88-vdW": [0.9], "HSE06-D3(BJ)": [-7.5, -1.8]}}}, "fastest_reaction_by_r²SCAN+rVV10_at_400_C": {"equation": "N–H* + MoCl₅ → N–MoCl₄* + HCl", "sort": "exchange of its Cl with the face's N–H", "lengths_at_its_top_Å": {"N–H, parting": 3.25, "Mo–Cl, parting": 3.53, "Mo–N, forming": 1.92}, "vibrations": "calculated", "notes_on_the_results": {"doubts": ["At its path's end the HCl has given its proton to another atom, so its desorption energy includes its forming again."]}}, "other_reactions": [{"equation": "MoCl₅ → MoCl₅*, with new covalent bonds", "notes_on_the_results": {"doubts": ["At 400 °C its product mostly falls back."]}}], "notes_on_the_results": {"doubts": ["One of the face's protons moved to, or well towards, another atom under the bound molecule. The binding includes that, and no barrier to it was searched for."]}}}, "inhibitor_on_the_clean_surfaces": {"W(110)": {"cell": "1.48 nm², 84 atoms before the gas, 3×3 k-points and 540 eV", "whole_molecule": {"held_by": "2 bonds between its O and the face's W and 5 bonds between its C and the face's W", "shortest_distances_Å": {"its O to the face's W": 2.0, "its C to the face's W": 2.2}, "its_most_stretched_bond": "C–O, by 18%", "bader_charge_of_the_bound_molecule_e": -1.43, "binding_energy_eV": {"r²SCAN+rVV10": -3.15, "rev-vdW-DF2": -2.68, "optB88-vdW": -2.64, "spread": "0.51 eV (16%)"}, "vibrations": "calculated", "desorption": {"log10_prefactor_per_second_at_400_C": 20.2, "log10_rate_constant_per_second": {"r²SCAN+rVV10": [-10.4, 0.8], "rev-vdW-DF2": [-5.9, 0.0, 3.6], "optB88-vdW": [-5.4, 0.3, 3.9]}}}, "fastest_reaction_by_r²SCAN+rVV10_at_400_C": {"equation": "Hthd → C₁₁H₁₉O₂* + H*, in which further bonds part too", "doubts": ["Some of these results are doubtful; see the notes after them."], "sort": "scission of one of its C–H bonds", "lengths_at_its_top_Å": {"C–H, parting": 1.53}, "bader_charge_of_the_gas's_atoms_at_its_end_e": -2.15, "reaction_energy_eV": {"r²SCAN+rVV10": -3.73, "rev-vdW-DF2": -3.18, "optB88-vdW": -3.09, "spread": "0.64 eV (17%)"}, "vibrations": "calculated", "log10_prefactor_per_second_at_400_C": 13.0, "notes_on_the_results": {"doubts": ["By r²SCAN+rVV10 at 400 °C its H could return within a second, so its rate holds only if that H is carried off.", "Bonds other than its own changed too, and the energies include that."]}}, "other_reactions": [{"equation": "Hthd → thd* + H*, by O–H scission", "doubts": ["Some of these results are doubtful; see the notes after them."], "r²SCAN+rVV10": {"reaction_energy_eV": -4.64}, "notes_on_the_results": {"doubts": ["Its reaction energy is that of a lower form of the product, to which no way was calculated."]}}]}, "Si₃N₄": {"cell": "2.33 nm², 210 atoms before the gas, 1×1 k-points and 540 eV", "whole_molecule": {"held_by": "1 hydrogen bond between its O and the face's H", "shortest_distances_Å": {"its O to the face's H": 2.29}, "bader_charge_of_the_bound_molecule_e": 0.0, "binding_energy_eV": {"r²SCAN+rVV10": -0.86, "rev-vdW-DF2": -0.73, "optB88-vdW": -1.03, "HSE06-D3(BJ)": -0.88, "ωB97M-V": -0.98, "spread": "0.30 eV (35%)"}, "vibrations": "calculated", "desorption": {"log10_prefactor_per_second_at_400_C": 17.7, "log10_rate_constant_per_second": {"r²SCAN+rVV10": [10.9, 12.5, "at once"], "rev-vdW-DF2": [12.2, "at once", "at once"], "optB88-vdW": [9.2, 11.2, 12.3], "HSE06-D3(BJ)": [10.7, 12.3, 13.2], "ωB97M-V": [9.7, 11.5, 12.6], "spread": [3.0, null, null]}}}, "fastest_reaction_by_r²SCAN+rVV10_at_400_C": {"equation": "NH₂* + Hthd → thd* + NH₃", "doubts": ["Some of these results are doubtful; see the notes after them."], "sort": "condensation of its O–H with the face's N–H group", "lengths_at_its_top_Å": {"O–H, parting": 3.07, "H–N, forming": 1.05, "Si–O, forming": 2.1}, "reaction_energy_with_the_by_product_in_the_gas_eV": {"r²SCAN+rVV10": -0.44, "rev-vdW-DF2": -0.34, "optB88-vdW": -0.61, "HSE06-D3(BJ)": -0.54, "ωB97M-V": -0.63, "spread": "0.29 eV (66%)"}, "vibrations": "calculated", "log10_prefactor_per_second_at_400_C": 11.6, "notes_on_the_results": {"doubts": ["Its saddle is that of one stage of the reaction, and wasn't joined to the reactants and the product, so a higher one may lie on the way."]}}, "other_reactions": [{"equation": "Hthd → thd* + H*, by O–H scission, opening one of the face's Si–N bonds", "r²SCAN+rVV10": {"reaction_energy_eV": -0.59}, "notes_on_the_results": {"doubts": ["At 400 °C its product mostly falls back."]}}]}}, "inhibitor_layers": {"W(110)": {"form": "a layer of C₁₁H₁₉O₂ from Hthd, held by C–W and O–W bonds (Hthd → C₁₁H₁₉O₂* + ½ H₂)", "molecules_in_the_cell": 2, "height_Å": 5.3, "bonds_to_the_face": {"C–W": {"for_each_molecule": 4.0, "mean_Å": 2.31}, "O–W": {"for_each_molecule": 4.0, "mean_Å": 2.14}}, "share_of_the_face_hidden_from_above": 0.74, "widest_opening_from_above_Å": 3.0, "widest_opening_with_one_missing_Å": 7.1, "energy_of_adding_the_first_eV": {"r²SCAN+rVV10": -3.69, "optB88-vdW": -3.24}, "loss_by_H₂": {"equation": "C₁₁H₁₉O₂* + H₂ → Hthd + H*", "doubts": ["Some of these results are doubtful; see the notes after them."], "note": "In r²SCAN+rVV10 its top is crossed far faster than this, and the rate is set by the escape of what leaves.", "reaction_energy_with_the_by_product_adsorbed_eV": {"r²SCAN+rVV10": 0.06, "rev-vdW-DF2": 0.16, "optB88-vdW": 0.22, "spread": "0.16 eV"}, "reaction_energy_with_the_by_product_in_the_gas_eV": {"r²SCAN+rVV10": 2.91, "rev-vdW-DF2": 2.55, "optB88-vdW": 2.74, "spread": "0.36 eV (12%)"}, "vibrations": "calculated", "log10_rate_per_molecule_per_second": {"r²SCAN+rVV10": [-23.3, -13.6, -8.3], "rev-vdW-DF2": [-17.7, -9.7, -6.0], "optB88-vdW": [-18.8, -11.0, -7.1], "spread": [5.6, 3.9, 2.3]}, "notes_on_the_results": {"doubts": ["Its path passes through a minimum at -1.47 eV in r²SCAN+rVV10, and its rate includes the wait there, with another state's vibrations standing in for that minimum's."]}}}, "Si₃N₄": {"form": "a layer of C₁₁H₁₉O₂ from Hthd, held by O–Si bonds, in place of some of the face's NH₂ (Hthd + NH₂* → C₁₁H₁₉O₂* + NH₃)", "molecules_in_the_cell": 2, "molecules_per_nm2": 1.7, "height_Å": 5.0, "bonds_to_the_face": {"O–Si": {"for_each_molecule": 1.0, "mean_Å": 1.68}}, "hydrogen_bonds": {"the face's N–H to its O": {"for_each_molecule": 2.0, "mean_Å": 2.08}}, "share_of_the_face_hidden_from_above": 0.9, "widest_opening_with_one_missing_Å": 5.1, "face's_protons_left_in_the_cell": {"N–H": 11}, "energy_of_adding_the_first_eV": {"r²SCAN+rVV10": -0.5, "rev-vdW-DF2": -0.41, "optB88-vdW": -0.69, "HSE06-D3(BJ)": -0.6, "ωB97M-V": -0.7, "spread": "0.29 eV (58%)"}, "loss_by_heat": {"equation": "C₁₁H₁₉O₂* + H* → Hthd", "doubts": ["Some of these results are doubtful; see the notes after them."], "reaction_energy_with_the_by_product_in_the_gas_eV": {"r²SCAN+rVV10": 3.96, "rev-vdW-DF2": 3.6, "optB88-vdW": 4.15, "HSE06-D3(BJ)": 4.0, "ωB97M-V": 4.27, "spread": "0.67 eV (17%)"}, "vibrations": "calculated", "log10_rate_per_molecule_per_second": {"r²SCAN+rVV10": [-18.2, -4.8], "rev-vdW-DF2": [-14.8, -7.4, -2.7], "optB88-vdW": [-20.0, -11.4, -6.0], "HSE06-D3(BJ)": [-18.5, -10.3, -5.1], "ωB97M-V": [-21.2, -12.3, -6.8]}, "notes_on_the_results": {"doubts": ["Its energy rises all the way to its products, with no transition state.", "On its path the molecule comes near its periodic image, so the values include that contact."]}}, "loss_by_H₂": {"equation": "C₁₁H₁₉O₂* + H₂ → Hthd + H*", "doubts": ["Some of these results are doubtful; see the notes after them."], "reaction_energy_with_the_by_product_in_the_gas_eV": {"r²SCAN+rVV10": 1.1, "rev-vdW-DF2": 0.99, "HSE06-D3(BJ)": 1.09, "ωB97M-V": 1.37}, "vibrations": "calculated", "log10_rate_per_molecule_per_second": {"r²SCAN+rVV10": [-16.2, -11.9, -9.2], "rev-vdW-DF2": [-15.7, -11.5, -8.9], "optB88-vdW": [-16.4, -12.1, -9.3], "HSE06-D3(BJ)": [-11.9, -9.2], "ωB97M-V": [-17.8, -13.2, -10.2]}, "notes_on_the_results": {"doubts": ["On its path the molecule comes near its periodic image, so the values include that contact.", "This is of H₂'s binding. No bound state of the whole molecule was found."]}}, "notes_on_the_results": {"doubts": ["By r²SCAN+rVV10 this form wouldn't be taken up in 100 s at 100 Pa and then stay for a second, between 100 and 300 °C, so the layer may not form."]}}}, "precursor_on_a_full_layer": {"W(110)": {"cell": "1.48 nm², with 148 atoms in the slab and its layer, 2×2 k-points and a cutoff of 540 eV", "not_searched": ["No further reaction was searched, since in the learned potential the precursor reacts freely with the face itself."], "whole_molecule": {"held_by": "bonding of its Cl to the face's W", "shortest_distances_Å": {"its Cl to the face's W": 2.54}, "height_of_its_Mo_above_the_undisturbed_layer's_highest_heavy_atom_Å": -0.5, "binding_energy_eV": {"r²SCAN+rVV10": -3.31, "rev-vdW-DF2": -2.38, "optB88-vdW": -2.56, "spread": "0.93 eV (28%)"}, "vibrations": "estimated", "desorption": {"log10_prefactor_per_second_at_400_C": 18.7, "log10_rate_constant_per_second": {"r²SCAN+rVV10": [-5.5, -1.1], "rev-vdW-DF2": [4.6], "optB88-vdW": [-5.3, 0.1]}}}, "fastest_reaction_by_r²SCAN+rVV10_at_400_C": {"equation": "MoCl₅ → its products* (Mo–Cl parted)", "doubts": ["Some of these results are doubtful; see the notes after them."], "sort": "the reaction of a pose as DFT relaxed it", "reaction_energy_eV": {"r²SCAN+rVV10": -5.15, "rev-vdW-DF2": -4.6, "optB88-vdW": -4.55, "spread": "0.60 eV (12%)"}, "vibrations": "estimated", "notes_on_the_results": {"doubts": ["No barrier was found on the path to its product, so its rate is an upper limit.", "That nothing hinders its way from the gas is the learned potential's finding alone."]}}, "other_reactions": [{"doubts": ["Some of these results are doubtful; see the notes after them."], "r²SCAN+rVV10": {"reaction_energy_eV": -5.07}, "notes_on_the_results": {"doubts": ["Its top is a constrained structure, and no saddle.", "Its top is a structure with its bonds held at the far end of the learned potential's path, which was still rising there.", "Other bonds changed too, or an inhibitor was pushed up, and the energies include that."]}}]}, "Si₃N₄": {"note": "These take the layer as given, though r²SCAN+rVV10 doesn't show it to stay at 250 or 400 or 550 °C.", "cell": "1.16 nm², with 163 atoms in the slab and its layer, 1×1 k-points and a cutoff of 540 eV", "doubts": ["Some of these results are doubtful; see the notes after them."], "not_searched": ["The clean face's reaction MoCl₅ → MoCl₅*, with new covalent bonds wasn't searched here."], "whole_molecule": {"held_by": "no bond or hydrogen bond, going by distances", "shortest_distances_Å": {"its Cl to an inhibitor's H": 2.7}, "height_of_its_Mo_above_the_undisturbed_layer's_highest_heavy_atom_Å": 1.8, "bader_charge_of_the_bound_molecule_e": -0.33, "binding_energy_eV": {"r²SCAN+rVV10": -0.77, "rev-vdW-DF2": -0.7, "optB88-vdW": -0.94, "HSE06-D3(BJ)": -0.63, "spread": "0.31 eV (40%)"}, "vibrations": "estimated", "desorption": {"log10_prefactor_per_second_at_400_C": 16.4, "log10_rate_constant_per_second": {"r²SCAN+rVV10": [10.3, 11.7, 12.5], "rev-vdW-DF2": [11.0, 12.2, 12.9], "optB88-vdW": [8.7, 10.4, 11.5], "HSE06-D3(BJ)": [11.7, 12.7, "at once"], "spread": [3.0, 2.3, null]}}}, "notes_on_the_results": {"doubts": ["D3's coefficients for Mo switch near these structures, by a step of about 0.13 eV for each such atom, so HSE06-D3(BJ)'s values are less sure."]}}}, "precursor_on_a_layer_with_one_molecule_missing": {"W(110)": {"cell": "1.48 nm², with 116 atoms in the slab and its layer, 2×2 k-points and a cutoff of 540 eV", "not_searched": ["No further reaction was searched, since in the learned potential the precursor reacts freely with the face itself."], "whole_molecule": "No adsorbed state in which it stays whole is given.", "fastest_reaction_by_r²SCAN+rVV10_at_400_C": {"equation": "MoCl₅ → MoCl₄* + Cl*, where the product has changes beyond this equation (2 more Cl parted from the Mo)", "doubts": ["Some of these results are doubtful; see the notes after them."], "sort": "scission of its Mo–Cl bond", "lengths_at_its_top_Å": {"Mo–Cl, parting": 2.8}, "reaction_energy_eV": {"r²SCAN+rVV10": -7.71, "rev-vdW-DF2": -7.1, "optB88-vdW": -6.98, "spread": "0.73 eV (9%)"}, "vibrations": "from the clean face", "notes_on_the_results": {"doubts": ["Its saddle wasn't followed down to the reactants and the products.", "Other bonds changed too, or an inhibitor was pushed up, and the energies include that."]}}, "other_reactions": [{"equation": "MoCl₅ → its products* (Mo–Cl parted)", "doubts": ["Some of these results are doubtful; see the notes after them."], "r²SCAN+rVV10": {"reaction_energy_eV": -7.24}, "notes_on_the_results": {"doubts": ["No barrier was found.", "That nothing hinders its way from the gas is the learned potential's finding alone."]}}], "notes_on_the_results": {"doubts": ["No sound bound state of the whole precursor was found, but a pose reacted as DFT relaxed it."]}}, "Si₃N₄": {"note": "These take the layer as given, though r²SCAN+rVV10 doesn't show it to stay at 250 or 400 or 550 °C.", "cell": "1.16 nm², with 134 atoms in the slab and its layer, 1×1 k-points and a cutoff of 540 eV", "doubts": ["Some of these results are doubtful; see the notes after them."], "not_searched": ["The clean face's reaction MoCl₅ → MoCl₅*, with new covalent bonds wasn't searched here."], "whole_molecule": {"held_by": "the charge that it has traded with the surface, with hydrogen bonding of its Cl to the face's H", "shortest_distances_Å": {"its Cl to the face's H": 2.47}, "bader_charge_of_the_bound_molecule_e": -0.53, "binding_energy_eV": {"r²SCAN+rVV10": -1.14, "rev-vdW-DF2": -0.98, "optB88-vdW": -1.33, "HSE06-D3(BJ)": -1.08, "spread": "0.35 eV (31%)"}, "vibrations": "estimated", "desorption": {"log10_prefactor_per_second_at_400_C": 16.5, "log10_rate_constant_per_second": {"r²SCAN+rVV10": [6.9, 9.1, 10.4], "rev-vdW-DF2": [8.4, 10.3, 11.4], "optB88-vdW": [5.1, 7.7, 9.3], "HSE06-D3(BJ)": [7.5, 9.6, 10.8], "spread": [3.3, 2.6, 2.1]}}}, "fastest_reaction_by_r²SCAN+rVV10_at_400_C": {"equation": "N–H* + MoCl₅ → N–MoCl₄* + HCl", "doubts": ["Some of these results are doubtful; see the notes after them."], "sort": "exchange of its Cl with the face's N–H", "lengths_at_its_top_Å": {"N–H, parting": 3.06, "Mo–Cl, parting": 2.94}, "reaction_energy_with_the_by_product_in_the_gas_eV": {"r²SCAN+rVV10": -0.22, "rev-vdW-DF2": -0.15, "optB88-vdW": -0.38, "HSE06-D3(BJ)": -0.58, "spread": "0.43 eV (195%)"}, "desorption_barrier_of_the_by_product_eV": {"rev-vdW-DF2": 0.93, "optB88-vdW": 1.0, "HSE06-D3(BJ)": 1.09}, "vibrations": "calculated and from the clean face and estimated", "log10_prefactor_per_second_at_400_C": 10.6, "notes_on_the_results": {"doubts": ["Its saddle wasn't followed down to the reactants and the products.", "The search met a form of the layer that lies 0.19 eV below the one that it was given, and its energies count from that."]}}, "notes_on_the_results": {"doubts": ["The bound precursor is partly or wholly an ion, with no bond to the face or the layer. Such ions repel, so this binding holds only for about one to a cell, and doesn't show that they would fill the sites.", "The search met a form of the layer that lies 0.19 eV below the one that it was given, and its energies count from that."]}}}, "comparison": {"about": "These are calculated steps on ideal slabs, and no forecast of whether or where a film grows, even where the methods agree. A rule that we built on such steps called 22 of 50 published cases of selective deposition rightly (44%), where always saying “no selectivity” gets 25. What follows comes from the same states as the rates above. The precursor's uptake is how often an empty site gains it for at least a second. Where the bound molecule stays that long, every collision is assumed to count, less any that a calculated saddle before that state turns back. Otherwise it's the collisions times the chance of its likeliest reaction that leaves its central atom there. It has a range where a product can fall back or carry that atom off, or where the whole molecule, if it ignored its neighbours, would fill most sites but leaves within a second, as the further step that uses that state up takes a second or no time. Where r²SCAN+rVV10 has a by-product leave within that second, its calculated exit is the further step, and gives no range. By our own criterion the inhibitor stays where a lone molecule takes the layer's form within 100 s at 100 Pa, and then can't return to the gas within a second. A form that loses an H to a metal, or an acidic one to a bare metallic nitride's N or a metal's adsorbed O (whose hop to the metal is assumed), stays instead unless it's over 0.2 eV uphill in free energy, with that H adsorbed or gone as H₂ at 0.1 Pa, and always where we lack the H's energy. The layer is then taken to be complete, unless heat removes one of its molecules, or takes one over the top of a scission on a metal (other than a β hydrogen's), within a second, which may only thin it, and the precursor then has no rate. Nor has it where a form that wouldn't last crosses such a top, or loses one of two fragments other than H, sooner than it returns to the gas. Otherwise, where no form stays the surface is taken to be clean, though a few molecules may still break there, and where only another form does, whose layer wasn't calculated, the precursor has no rate. A layer is full by our own cut-off on what a further molecule gains, and a missing molecule's site is as it was before the inhibitor came. Further bonds, cross-links and reactions of a molecule's leftover ligands are left out, and only a few sorts of loss were searched. A form that has given off a by-product is assumed not to return, though on a hydroxylated oxide it might, by taking a neighbouring OH's proton.", "the_inhibitor's_fate": {"W(110)": {"note": "These leave out its decomposition, which has no calculated rate.", "r²SCAN+rVV10": ["stays unless it decomposes", "stays unless it decomposes", "stays unless it decomposes"], "rev-vdW-DF2": ["stays unless it decomposes", "stays unless it decomposes", "stays unless it decomposes"], "optB88-vdW": ["stays unless it decomposes", "stays unless it decomposes", "stays unless it decomposes"]}, "Si₃N₄": {"r²SCAN+rVV10": ["reacts too slowly to stay", "reacts too slowly to stay", "reacts too slowly to stay"], "rev-vdW-DF2": ["reacts too slowly to stay", "reacts too slowly to stay", "reacts too slowly to stay"], "HSE06-D3(BJ)": ["reacts too slowly to stay", "reacts too slowly to stay", "reacts too slowly to stay"], "ωB97M-V": ["reacts too slowly to stay", "reacts too slowly to stay", "reacts too slowly to stay"]}}, "log10_of_the_precursor's_uptake_on_W(110)_over_that_on_Si₃N₄": {"without the inhibitor": {"r²SCAN+rVV10": [0.0, 0.1, 0.5], "rev-vdW-DF2": [0.0, 0.5, "0.4 to 1.4"], "optB88-vdW": [0.0, 0.0]}}, "at_400_C": {"without the inhibitor": "By r²SCAN+rVV10, on W(110) the precursor binds by 6.8 eV and stays, and is assumed to be taken up at every collision, which is an upper limit, as any barrier on its way in is left out. On Si₃N₄ the precursor is taken up by reacting (N–H* + MoCl₅ → N–MoCl₄* + HCl), at about 10^4 s⁻¹. On Si₃N₄ that uptake is an empty site's, but most sites hold the whole molecule, and so react at about 10^2 s⁻¹. Its calculated uptake is within tenfold on the two by all 3 methods. It's over 1 s⁻¹ on both by all 3 methods."}}, "run_times": {"about": "Measured hours of all the calculations that this pair draws on, most of which other records share. A card is a GPU.", "programs": ["dft", "dft", "PET-MAD-S 1.6.0", "dft-python", "simple-dftd3 1.7"], "r²SCAN+rVV10": {"core_hours": 2420.34}, "rev-vdW-DF2": {"core_hours": 228.61}, "optB88-vdW": {"core_hours": 173.3}, "HSE06-D3(BJ)": {"core_hours": 86.24, "card_hours": 0.11}, "ωB97M-V": {"core_hours": 179.43, "card_hours": 0.13}, "searches, and other runs": {"core_hours": 802.41, "card_hours": 0.25}}}